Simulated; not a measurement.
{"formula": "LiF", "space_group": "Fm-3m", "property": "sound speeds, the Debye temperature, and rough estimates of the thermal conductivity", "method": {"name": "Christoffel's equation for sound, starting from the crystal as relaxed in optB88-vdW", "program": "VASP 6.6.1", "run_in": "optB88-vdW", "by_quantity": ["Debye temperature, longitudinal speed of sound, transverse speed of sound: optB88-vdW, from the elastic constants"], "in_general": "The elastic constants, from strained cells in the ground state's own method, give the speeds and the Debye temperature. Cahill's model gives the conductivity of a glass, and Slack's formula a rough one for the crystal, with no scattering calculated and the anharmonicity guessed from Poisson's ratio. In our test on 51 measured crystals, with r²SCAN's elastic constants, Slack's was typically off by a factor of 2.6, either way. The ground state's own program gives the stresses. Our own scripts fit the elastic constants to them, and apply the published formulas."}, "structure": {"cell": {"a": 4.025}, "sites": [["Li", "4a", 0, 0, 0], ["F", "4b", 0.5, 0.5, 0.5]], "relaxed_in": "optB88-vdW", "starting_structure": "a measured one from the Crystallography Open Database"}, "values": {"longitudinal_sound_speed_of_a_polycrystal_in_km/s": 7.37, "shear_sound_speed_of_a_polycrystal_in_km/s": 4.49, "Debye_mean_of_the_sound_speeds_in_km/s": 4.94, "highest_sound_speed_in_any_direction_in_km/s": 7.71, "lowest_sound_speed_in_any_direction_in_km/s": 3.94, "acoustic_impedance_of_a_polycrystal_in_MRayl": 19.5, "Debye_temperature_from_the_elastic_constants_in_K": 731, "least_lattice_thermal_conductivity_at_300_K_by_Cahill's_model_in_W/(m_K)": 1.65, "lattice_thermal_conductivity_at_300_K_by_Slack's_formula_in_W/(m_K)": 41.5}, "notes_on_the_results": {"notes": ["Sound, from the elastic constants by VASP's optB88-vdW: in a polycrystal 7.37 km/s lengthwise and 4.49 in shear, from a bulk modulus of 72.3 GPa, a shear modulus of 53.3 GPa and a density of 2.64 g/cm³. Its acoustic impedance is 19.5 MRayl.", "The three waves' speeds in km/s are 6.93, 4.90 and 4.90 along a. Over all directions they range from 3.94 to 7.71.", "Debye temperature: 731 K, from a mean speed of 4.94 km/s, which is over the single crystal's directions and weights the slowest waves most.", "Cahill's model gives 1.65 W/(m K) at 300 K for the conductivity that its lattice would have as a glass, which is roughly the least that it could have.", "Slack's formula gives 41 W/(m K) at 300 K, for 2 atoms in the primitive cell and a Grüneisen parameter of 1.30, which is only guessed from Poisson's ratio, 0.20. No scattering of phonons was calculated."]}, "run_times": {"this_calculation": ["The learned potential PET-OMat, finite-difference Hessian to precondition DFT's relaxation, 2 runs (2 atoms): 1 s each on 4 vCPUs (AMD EPYC).", "VASP, optB88-vdW relaxation in a fixed cell for the elastic constants, 2 runs (2 atoms, 10×10×10 k-mesh, 1 step): 10 to 13 s each on 16 vCPUs (AMD EPYC).", "Together these used 6.3 vCPU-minutes."]}}